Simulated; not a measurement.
{"formula": "Ti0.95Zr0.05O2", "space_group": "Pbca", "property": "random alloy", "of": {"alloy": "Ti1-xZrxO2", "x": 0.05}, "method": {"name": "r²SCAN on a special quasirandom cell of 120 atoms, at 0 K and without the entropy of mixing; the gap is HSE06's without spin–orbit coupling, self-consistent on one k-point, plus what a dense mesh adds in the end members, and with degenerate band edges averaged", "program": "The DFT code, and icet 4.0 for the arrangement", "known_error": "In our tests on 25 oxides of early transition metals to which it gave 2 to 4 eV, HSE06 missed the measured gap, mostly an edge of absorption, by 0.4 eV on average, and was usually too wide."}, "notes": ["A point with no name holds a band edge of an end member, and in the alloy may lie on a valley's slope.", "In our tests two codes' mixing energies differed by up to 1.3 meV per atom, which here would be 0.08 eV in the interaction parameter.", "The cell holds only 2 Zr atoms, so it is a rough stand-in for a random alloy, above all for the bowing.", "The distances are means over each shared site's 6 nearest atoms.", "The formation energy is relative to ω-Ti (lower in r²SCAN than its usual form), ω-Zr (lower in r²SCAN than its usual form) and O₂ molecules.", "The TiO₂ on the hull lies 14 meV per atom below its usual form, which is in space group P4_2/mnm (COD 9001681).", "Coordinates of k are in the reciprocal axes of the conventional cell."], "structure": {"cell": {"a": 5.156, "b": 9.23, "c": 5.472}, "sites": [[{"Ti": 0.95, "Zr": 0.05}, "8c", 0.1385, 0.1291, 0.0937], ["O", "8c", 0.035, 0.7304, 0.1109], ["O", "8c", 0.1822, 0.5104, 0.3508]], "relaxed_in": "r²SCAN", "starting_structure": "one between the relaxed TiO2 and ZrO2, both begun in the structure of TiO2, which is a measured one from the Crystallography Open Database"}, "values": {"band_gap_eV": 3.91, "band_gap_with_spin_orbit_eV": 3.91, "gap_type": "direct", "valence_top_at": "Γ", "conduction_bottom_at": "Γ", "gaps_to_the_conduction_edge_at_other_points_eV": {"near k = (0.32, 0.04, 0)": 4.06}, "bowing_at_this_x_eV": 0.7, "end_members_gaps_in_this_structure_eV": {"TiO2": 3.87, "ZrO2": 5.44}, "mixing_energy_meV_per_atom": 4.7, "interaction_parameter_eV_per_shared_site": 0.296, "formation_energy_eV_per_atom": -3.335, "density_g_per_cm3": 4.18, "volume_Å3_per_atom": 10.85, "volume_above_vegards_law_percent": 0.0, "mean_nearest_neighbour_distances_Å": {"Ti–O": 1.96, "Zr–O": 2.07}}, "measured": ["Measured on undoped Ti0.95Zr0.05O2 (alloy, rutile, P42/mnm): optical gap 2.81 eV (ceramic, diffuse reflectance Tauc plot)."], "ground_state": {"method": "r²SCAN", "program": "dft", "energy_above_hull_meV_per_atom": 12}, "notes_on_the_results": {"notes": ["Among measured and predicted phases the hull is of TiO2 (I4_1/amd) and ZrO2 (P2_1/c), and lies 7 meV per atom below the end members in this structure, from which the mixing energy is taken.", "The structure is the supercell's average, in TiO2's symmetry, and the atoms lie up to 0.18 Å from its sites. A learned potential took the relaxation's first steps, and DFT finished it."]}, "run_times": {"this_property": ["r²SCAN single point, 2 runs (24 atoms): 13 s (150 k-points) and 14 s (36 k-points, spin-polarised) on 4 vCPUs (AMD EPYC).", "r²SCAN relaxation (24 atoms, 36 k-points, 6 steps): 9 s on 16 vCPUs (AMD EPYC).", "r²SCAN single point with band energies (24 atoms, 36 k-points, bands at 70 k-points): 9 s on 16 vCPUs (AMD EPYC).", "r²SCAN single point with band energies (24 atoms, 36 k-points, bands at 4 k-points): 7 s on 4 vCPUs (AMD EPYC).", "The learned potential PET-MAD, first guess at the structure, which DFT may not use (24 atoms): 14 s on 4 vCPUs (AMD EPYC).", "r²SCAN single point, 4 runs (24 atoms): from 15 s (40 k-points) to 23 s (36 k-points, spin-polarised) on 4 vCPUs (AMD EPYC), summing to 71 s.", "r²SCAN relaxation, 2 runs: 8 s (24 atoms, 36 k-points, 5 steps) and 80 s (120 atoms, 2×2×2 k-mesh, 6 steps) on 16 vCPUs (AMD EPYC).", "r²SCAN single point with band energies, 2 runs: 11 s (24 atoms, 36 k-points, bands at 66 k-points) and 20 s (120 atoms, 1 k-point, bands at 3 k-points) on 16 vCPUs (AMD EPYC).", "r²SCAN single point with band energies, 3 runs (24 atoms): from 7 s (5 k-points, bands at 2 k-points) to 13 s (36 k-points, bands at 4 k-points) on 4 vCPUs (AMD EPYC), summing to 27 s.", "The learned potential PET-MAD, relaxations of the shaken end members, with the choice of their supercell (120 atoms): 62 s on 4 vCPUs (AMD EPYC).", "HSE06 single point with band energies, 4 runs (24 atoms, bands at 2 k-points): from 16 s (18 k-points) to 33 s (54 k-points) on 16 vCPUs (AMD EPYC), summing to 99 s.", "icet and the learned potential PET-MAD, search for a special quasirandom structure, and its relaxation to start DFT from (120 atoms): 63 s on 4 vCPUs (AMD EPYC).", "r²SCAN+SOC single point with band energies, 2 runs (24 atoms, 5 k-points, bands at 2 k-points): 16 to 18 s each on 4 vCPUs (AMD EPYC).", "HSE06 single point with unfolded bands (120 atoms, 1 k-point, bands at 2 k-points): 19 min on 16 vCPUs (AMD EPYC).", "Together these used 6.5 vCPU-hours.", "Its runs, timed or not, include those on its pure end members."]}}